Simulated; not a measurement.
{"formula": "GaS2", "space_group": "P-1", "property": "Seebeck coefficient against doping and temperature", "of": {"carriers": "holes"}, "method": {"name": "Boltzmann equation at a constant relaxation time, on r²SCAN's bands with spin–orbit coupling and without rVV10", "program": "The DFT code and BoltzTraP2 26.3.1", "known_error": "In our only tests with gaps over 1 eV in r²SCAN, on three oxides and TiCoSb, whose gaps reach 2.2 eV, it fell short of all 14 measured coefficients, typically by a third."}, "notes": ["BoltzTraP2 interpolated the bands from 671 k-points that symmetry leaves distinct, and misses further points near the edges by about 1 meV.", "Each mass is that of one parabolic band with as many holes and the same conductivity or Seebeck coefficient.", "The values without an axis are for grains of all orientations side by side. In so low a symmetry the axes are the conductivity's principal ones, which are found anew at each doping and temperature.", "While one sign of carrier conducts, the coefficient depends on how the relaxation time changes with energy, and not on its length. The second set of values has scattering in proportion to the density of states, which in doped crystals missed measurements by more, nearly always falling short, and sometimes had the wrong sign.", "Doping only moves the Fermi level in the static crystal's bands, which is crude at 10²¹ per cm³. Phonon drag and polarons are left out, and whether the crystal can be so doped or so heated isn't calculated.", "The remaining notes are on the crystal's structure and ground state.", "The gap in r²SCAN+rVV10 is typically 20 to 30% too narrow, by our tests."], "caution": "Some of these results are doubtful; see the notes after them.", "values": {"net_doping_per_cm3": [1e+18, 1e+19, 1e+20, 1e+21], "seebeck_coefficient_microvolt_per_K": {"300 K": [703, 505, 309, 129], "600 K": [771, 573, 375, 178], "900 K": [774, 601, 403, 203]}, "seebeck_coefficient_with_scattering_by_density_of_states_microvolt_per_K": {"300 K": [642, 444, 252, 100], "600 K": [756, 558, 362, 184], "900 K": [566, 610, 416, 226]}, "seebeck_coefficient_by_axis_microvolt_per_K": {"best conducting": {"300 K": [717, 519, 324, 143], "600 K": [787, 588, 390, 193], "900 K": [782, 614, 416, 216]}, "second": {"300 K": [678, 480, 283, 101], "600 K": [738, 539, 341, 143], "900 K": [758, 568, 370, 174]}, "third": {"300 K": [699, 501, 304, 118], "600 K": [758, 559, 361, 163], "900 K": [758, 584, 385, 180]}}, "conductivity_over_relaxation_time_1e18_per_ohm_m_s": {"300 K": [0.0097, 0.097, 0.96, 8.7], "600 K": [0.008, 0.08, 0.79, 7.4], "900 K": [0.0071, 0.07, 0.69, 6.6]}, "conductivity_over_relaxation_time_by_axis_1e18_per_ohm_m_s": {"best conducting": {"300 K": [0.016, 0.16, 1.6, 16], "600 K": [0.015, 0.15, 1.5, 14], "900 K": [0.014, 0.14, 1.4, 14]}, "second": {"300 K": [0.008, 0.08, 0.78, 5.9], "600 K": [0.0052, 0.052, 0.51, 4.3], "900 K": [0.0039, 0.039, 0.38, 3.4]}, "third": {"300 K": [0.0052, 0.052, 0.51, 4.5], "600 K": [0.004, 0.04, 0.39, 3.5], "900 K": [0.0033, 0.032, 0.32, 2.9]}}, "undoped_seebeck_coefficient_microvolt_per_K": {"900 K": -679}, "undoped_seebeck_coefficient_with_scattering_by_density_of_states_microvolt_per_K": {"900 K": -788}, "undoped_seebeck_coefficient_by_axis_microvolt_per_K": {"best conducting": {"900 K": -726}, "second": {"900 K": -605}, "third": {"900 K": -319}}, "undoped_conductivity_over_relaxation_time_1e18_per_ohm_m_s": {"900 K": 0.0025}, "undoped_conductivity_over_relaxation_time_by_axis_1e18_per_ohm_m_s": {"best conducting": {"900 K": 0.0059}, "second": {"900 K": 0.0011}, "third": {"900 K": 0.00054}}, "undoped_carriers_of_each_sign_per_cm3": {"900 K": 4.2e+16}, "fermi_level_below_the_valence_band_top_eV": {"300 K": [-0.15, -0.09, -0.03, 0.06], "600 K": [-0.35, -0.23, -0.11, 0.02], "900 K": [-0.57, -0.39, -0.21, -0.02]}, "conductivity_mass_in_electron_masses": {"300 K": [2.9, 2.9, 3.0, 3.3], "600 K": [3.5, 3.5, 3.6, 3.8], "900 K": [4.0, 4.0, 4.1, 4.3]}, "seebeck_mass_in_electron_masses": {"300 K": [5.1, 5.1, 5.1, 5.0], "600 K": [4.3, 4.3, 4.3, 4.0], "900 K": [3.6, 3.6, 3.5, 3.3]}, "highest_power_factor_over_relaxation_time_1e10_W_per_m_K2_s": {"300 K": 15, "600 K": 24, "900 K": 27}, "doping_at_that_power_factor_per_cm3": {"300 K": 7e+20, "600 K": 1e+21, "900 K": 1e+21}, "seebeck_coefficient_at_that_power_factor_microvolt_per_K": {"300 K": 160, "600 K": 182, "900 K": 203}, "gap_of_these_bands_eV": 1.42}, "structure": {"cell": {"a": 3.68, "b": 5.008, "c": 7.489, "alpha": 101.25, "beta": 96.86, "gamma": 96.01}, "sites": [["Ga", "2i", 0.21, 0.4938, 0.3301], ["S", "2i", 0.1502, 0.6793, 0.0863], ["S", "2i", 0.3166, 0.775, 0.6267]], "relaxed_in": "r²SCAN+rVV10", "starting_structure": "a calculated one from the Alexandria database"}, "ground_state": {"method": "r²SCAN+rVV10", "program": "dft", "energy_above_hull_meV_per_atom": 118, "magnetic_order": "none"}, "notes_on_the_results": {"notes": ["The undoped crystal's own electrons and holes change the coefficient by 10 μV/K or more up to 10¹⁸ per cm³ at 900 K, and the second set's often at heavier doping and lower temperature too. Those values hang on the gap, and on giving electrons and holes the same relaxation time. r²SCAN usually makes a gap too narrow. HSE06 gives these bands a gap of 2.16 eV.", "The bands have a gap of 1.42 eV, against a gap of 1.42 eV without spin–orbit coupling.", "Within 0.3 eV of their top, the valence bands have maxima at a point near k = (0.1, 0.32, −0.03) (2 valleys). Here k is in the reciprocal axes of the conventional cell. Valleys with a barrier of under 15 meV between them count as one.", "The undoped values hang on the gap, and the coefficient above all on the assumption that electrons and holes have the same relaxation time. At 900 K they hold only for a perfect crystal, since a real one's defects can outnumber so few carriers. At 900 K the coefficient can be tens of μV/K off, since the sums count no state over 18 kT from the Fermi level. At 300 and 600 K the gap is too wide for the sums to give them.", "The highest power factor is sought among the dopings of 10¹⁷ to 10²¹ per cm³ that give the coefficient the carriers' own sign, and leave the Fermi level within 0.5 eV of the gap. At 900 K it is still rising at one of those limits."]}, "run_times": {"this_property": ["r²SCAN single point, 2 runs (6 atoms): 6 s (72 k-points) and 11 s (280 k-points) on 4 vCPUs (AMD EPYC).", "r²SCAN single point with band energies, 3 runs (6 atoms, 72 k-points): from 6 s (bands at 15 k-points) to 14 s (bands at 236 k-points) on 4 vCPUs (AMD EPYC), summing to 27 s.", "r²SCAN+SOC single point with band energies, 3 runs (6 atoms, 72 k-points): from 10 s (bands at 265 k-points) to 14 s (bands at 304 k-points) on 16 vCPUs (AMD EPYC), summing to 35 s.", "BoltzTraP2, band interpolation and Boltzmann transport (6 atoms, 4 bands, 671 irreducible k-points): 9 s on 4 vCPUs (Intel Xeon).", "BoltzTraP2, band interpolation and search for valleys (6 atoms, 4 bands, 671 irreducible k-points): 7 s on 4 vCPUs (Intel Xeon).", "Together these used 13 vCPU-minutes."]}}